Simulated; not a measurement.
{"formula": "Cs2OsS4", "space_group": "P2_1/m", "property": "refractive index and optical absorption", "method": {"name": "r²SCAN+rVV10 by independent particles, moved to HSE06's gap, without excitons, local fields, phonons or spin–orbit coupling", "program": "dft", "known_error": "We have no test on magnets, and in our tests on 54 other crystals with direct gaps over 1.2 eV, it missed the refractive index measured below the gap by 3% on average."}, "notes": ["Spin–orbit coupling, which is left out, may change the gap and this spectrum.", "The onsets share the error of HSE06's gap. In our one test on a magnet of a 4d or 5d metal HSE06's gap was about 2 eV wider than the measured one, and in 44 magnetic insulators of 3d metals it missed by 0.7 eV on average.", "The remaining notes are on the crystal's structure and ground state.", "Without a U, the gap in r²SCAN+rVV10 of a compound with moments on an open d shell can be several times too narrow.", "The magnetic orders were compared without spin–orbit coupling, which is strong on Os, and can change which is lowest.", "r²SCAN+rVV10 can choose the wrong magnetic order, or give one to a crystal that really has none."], "caution": "Some of these results are doubtful; see the notes after them.", "values": {"refractive_index_at_long_wavelengths": 2.4, "electronic_permittivity": 5.76, "refractive_index_at_589_nm": 2.63, "refractive_index_at_589_nm_by_polarisation": {"nearly perpendicular to the ac plane": 2.35, "nearly perpendicular to the ab plane": 2.65, "at 3° from a": 2.9}, "birefringence_at_long_wavelengths": 0.188, "birefringence_at_589_nm": 0.551, "abbe_number": null, "onset_of_direct_absorption_at_1_per_μm_eV": 1.46, "onset_above_band_gap_eV": 0.03, "onset_of_direct_absorption_at_10_per_μm_eV": 1.6, "direct_absorption_at_589_nm_per_μm": 13, "efficiency_of_an_ideal_solar_cell_0.5_μm_thick_by_direct_absorption_percent": 31.5}, "structure": {"cell": {"a": 6.945, "b": 7.115, "c": 9.894, "beta": 111.02}, "sites": [["Cs", "2e", 0.1207, 0.25, 0.3833], ["Cs", "2e", 0.2954, 0.25, 0.9817], ["Os", "2e", 0.659, 0.25, 0.76], ["S", "2e", 0.808, 0.25, 0.9956], ["S", "2e", 0.8878, 0.25, 0.6577], ["S", "4f", 0.535, 0.5039, 0.3052]], "relaxed_in": "r²SCAN+rVV10", "starting_structure": "a calculated one from the Alexandria database"}, "ground_state": {"method": "r²SCAN+rVV10", "program": "dft", "energy_above_hull_meV_per_atom": 89, "magnetic_order": "antiferromagnetic"}, "notes_on_the_results": {"notes": ["Every transition is moved up by 0.72 eV, which makes the least direct gap 1.43 eV, as in HSE06. That is also its band gap.", "The transition across r²SCAN+rVV10's least direct gap is weak: its Kane energy 2|p|²/m is 0.01 eV, as a mean over polarisations. The first transition at that point whose mean Kane energy is 1 eV or more lies 2.49 eV higher.", "Some polarisation reaches 1 per μm at 1.44 eV, and at 1.52 eV all of them do, a spread of 0.09 eV. The first polarisation lies at 12° from b and the last at 13° from a, 89° apart.", "Up to 8 eV, the mean ε₂, smoothed by 0.1 eV, has 6 peaks, of which the lowest in energy and the most prominent are 4.4 at 1.7 eV, 5.6 at 2.9 eV, 7.1 at 4.0 eV and 7.6 at 7.1 eV.", "Light of 589 nm lies above the direct gap, so the index there is the real part of a complex one, which we haven't tested and which can change fast with the wavelength. The mean index rises by 0.3147 from 656 to 486 nm, for an Abbe number of 5.1, which doesn't count, since the crystal absorbs at or near those wavelengths.", "Sunlight (AM1.5G) offers 31.7 mA/cm² above the band gap of 1.43 eV, of which a film 500 nm thick on a mirror, with no reflection at its front, absorbs 30.2. With only the radiative loss of a perfect absorber with that gap, a film's efficiency would be 31.5%. That is as uncertain as the absorption near the edge.", "The shift exceeds the gap that it corrects, so the strength of the absorption near the edge is uncertain. Where that absorption is strong, the index is uncertain too, even at long wavelengths. In a magnet one shift for all transitions is crude, and those within an ion's own shell, which colour many such crystals, are missing. If p, d or f levels of Os form a band edge, spin–orbit coupling mixes them, which can brighten a weak or forbidden transition, though not one that parity forbids, and can shrink the spread between polarisations.", "The remaining notes are on the crystal's structure and ground state.", "The crystal's relaxation moved far from the starting structure."]}, "run_times": {"this_property": ["HSE06 single point with band energies (28 atoms, 9 k-points, bands at 10 k-points, spin-polarised): 2.4 min on 32 vCPUs (Intel Xeon).", "r²SCAN+rVV10 single point with independent-particle optics (28 atoms, 45 k-points, 293 bands, k·p interpolation between the k-points, spin-polarised): 5.4 min on 16 vCPUs (Intel Xeon).", "r²SCAN+rVV10 single point with independent-particle optics (28 atoms, 45 k-points, 1 k-point for the optics, 66 empty bands, spin-polarised): 2.0 min on 16 vCPUs (Intel Xeon).", "Together these used 3.3 vCPU-hours."]}}